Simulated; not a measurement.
{"formula": "RbF", "space_group": "Fm-3m", "property": "the optical frequencies, with the atoms that move in each", "method": {"name": "lattice dynamics at Γ, starting from the crystal as relaxed in HSEsol", "program": "our DFT code", "run_in": "HSEsol", "as_run": ["Our DFT code calculated the vibrations at Γ by perturbation theory in HSEsol, for the relaxed crystal."], "in_general": "The harmonic frequencies at the zone centre of the primitive cell are calculated in the ground state's own method and magnetic order, for a metal or an insulator. They leave out the longitudinal shift, anharmonicity and the rest of the zone, so they can't show that a crystal is stable. Against 15 or more crystals' measurements, r²SCAN's and HSE06's highest frequency was typically 2 or 3% off, more if soft. Our DFT code gives the force constants, or VASP the forces on displaced atoms, from which our own scripts take them. The scripts impose the crystal's symmetry and the acoustic sum rule, and find the modes."}, "notes": ["Our DFT code calculated the vibrations at Γ by perturbation theory in HSEsol, for the relaxed crystal."], "structure": {"cell": {"a": 5.588}, "sites": [["Rb", "4a", 0, 0, 0], ["F", "4b", 0.5, 0.5, 0.5]], "relaxed_in": "HSEsol", "starting_structure": "a measured one from the Crystallography Open Database"}, "values": {"lowest_optical_vibration_at_Γ_in_cm⁻¹": 152, "highest_vibration_at_Γ_without_the_longitudinal_shift_in_cm⁻¹": 152}, "notes_on_the_results": {"notes": ["Optical vibrations at Γ in cm⁻¹: 152 (×3). Its kinetic energy is 82% F and 18% Rb. In a polar crystal these are the transverse frequencies.", "Each element's frequency in cm⁻¹, if one of its atoms moved in every primitive cell, all in step, with the other atoms held, as a root mean square over sites and directions: Rb 65 and F 138. That leaves out the forces between an atom and its own copies, the nearest 4.0 Å away, so an atom that moved alone could be far faster. The root mean square of all the frequencies at Γ, with the three acoustic ones as zero, is 108 cm⁻¹."]}, "run_times": {"this_calculation": ["Our DFT code, HSEsol DFPT Γ-point phonons with their ground state (2 atoms, 6×6×6 k-mesh): 18 s on 16 vCPUs (Intel Xeon)."]}}